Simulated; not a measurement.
{"formula": "Ca4AgAl", "space_group": "P4/mmm", "property": "plasma frequency and Fermi velocity", "method": {"name": "r²SCAN", "program": "The DFT code and BoltzTraP2 26.3.1", "known_error": "In our tests on 28 metals, its plasma frequencies missed the measured ones by 13% in the median and were mostly too high, most of all in the magnets Fe and FeSn, at 1.7 and 2.6 times the measured."}, "notes": ["BoltzTraP2 interpolated the bands from 1805 irreducible k-points. The sums over the Fermi surface are at 300 K, without spin–orbit coupling. The plasma frequency is Drude's, unscreened. All electrons are taken to have one mean free path λ, which isn't calculated. Correlations that make electrons heavier are left out."], "values": {"plasma_frequency_eV": 4.22, "rms_fermi_velocity_1e5_m_per_s": 5.1, "resistivity_times_mean_free_path_1e-16_ohm_m2": 16.0, "lowest_plasma_frequency_eV": 4.14, "highest_plasma_frequency_eV": 4.38, "resistivity_times_mean_free_path_along_best_axis_1e-16_ohm_m2": 15.5, "resistivity_times_mean_free_path_along_worst_axis_1e-16_ohm_m2": 16.3}, "structure": {"cell": {"a": 3.707, "c": 13.562}, "sites": [["Ca", "2g", 0, 0, 0.3619], ["Ca", "2h", 0.5, 0.5, 0.1331], ["Ag", "1a", 0, 0, 0], ["Al", "1d", 0.5, 0.5, 0.5]], "relaxed_in": "r²SCAN", "starting_structure": "a calculated one from the Alexandria database"}, "ground_state": {"method": "r²SCAN", "program": "dft", "energy_above_hull_meV_per_atom": 52, "magnetic_order": "none"}, "notes_on_the_results": {"notes": ["The plasma frequency is 4.14 eV in the ab plane and 4.38 along c, with a root mean square of 4.22. On their own k-mesh, these sums have 0.81 states per eV and atom at the Fermi level.", "The resistivity times λ is 16.3 × 10⁻¹⁶ Ω m² in the ab plane and 15.5 along c, with a harmonic mean of 16.0."]}, "run_times": {"this_property": ["r²SCAN single point with band energies, 2 runs (6 atoms, 256 k-points): 16 s (bands at 56 k-points) and 16 s (bands at 128 k-points) on 4 vCPUs (AMD EPYC).", "r²SCAN single point with band energies, 7 runs (6 atoms, 256 k-points): from 7 s (bands at 320 k-points) to 18 s (bands at 1,805 k-points) on 16 vCPUs (AMD EPYC), summing to 72 s.", "BoltzTraP2, band interpolation and Boltzmann transport, 5 runs (6 atoms, 4 bands): from 8 s (56 irreducible k-points) to 27 s (1,805 irreducible k-points) on 4 vCPUs (Intel Xeon), summing to 65 s.", "Together these used 26 vCPU-minutes."]}}